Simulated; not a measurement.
{"formula": "CsPaI6", "space_group": "R-3m", "property": "orbital make-up of the electronic states", "method": {"name": "r²SCAN+rVV10, with Löwdin's projections of the states", "program": "our DFT code", "known_error": "In our tests on 61 crystals, our DFT code and VASP agreed within 0.05 eV on a centre and 1 point on a share nine times in ten, but another choice of orbitals often changes a share by 10 to 60% of itself, and typically moves a centre by 0.1 eV, or by 0.3 for an early metal's d and 0.7 for a metal's p."}, "notes": ["Our DFT code projects the states on free atoms' orbitals, made orthogonal by Löwdin's method, and our own script averages over energy, so counts and shares are approximate.", "A shell's centre is the mean energy of the middle 80% of its filled states, over all its element's atoms, and its marks are the means around their 10% and 90% points. Its count includes its share of the bonds, so a formally empty shell has one too.", "Energies are from the valence-band top, and states are counted down to −12 eV, or −17 for Cs 5p, Pa 6d and I 5p. A shell may have gaps between its marks, so its centre is a mean and needn't be a level. Weight in a distant band can pull a mark far out, and the centre too.", "In reality the 5f states of Pa are much changed by spin–orbit coupling and by correlation, which are left out, so their figures are only a rough guide.", "The shares of the highest filled and the lowest empty state are means over any states that are degenerate with them. Those within 0.3 eV can differ, since a flatter band nearby can outweigh that state.", "The rest of the states lies in shells that aren't named, such as most elements' outer s, or in no orbital, as between the atoms. Most metals' empty p shells aren't projected on, so their neighbours' counts and shares take in part of that weight.", "The empty d shell of Cs isn't projected on, so the other atoms' shares take in part of that weight.", "The d shell of Pa is wide enough to take in part of the neighbours' states, so its weight in the filled states can be too high.", "These states are calculated without spin–orbit coupling, which would split Cs 5p and I 5p.", "The remaining notes are on the crystal's structure and ground state.", "Few compounds of Pa have been made, so a missing competing phase is likelier than usual.", "Where empty 5f levels set the gap, that in r²SCAN+rVV10 can be far narrower than a hybrid functional's, and we haven't tested it against measurement.", "With spin–orbit coupling a gap in r²SCAN+rVV10 is usually too narrow, so it needn't be nearer the real one than the gap without."], "structure": {"cell": {"a": 11.3, "c": 10.281}, "sites": [["Cs", "3a", 0, 0, 0], ["Pa", "3b", 0, 0, 0.5], ["I", "18h", 0.1224, 0.8776, 0.6647]], "relaxed_in": "r²SCAN+rVV10", "starting_structure": "a calculated one from the Alexandria database"}, "values": {"filled_shells": {"Cs 5p": {"electrons_per_atom": 6.0, "centre_eV": -8.0, "lower_mark_eV": -8.0, "upper_mark_eV": -8.0}, "Pa 6d": {"electrons_per_atom": 2.8, "centre_eV": null, "lower_mark_eV": null, "upper_mark_eV": -1.7}, "Pa 5f": {"electrons_per_atom": 1.7, "centre_eV": -1.28, "lower_mark_eV": -2.1, "upper_mark_eV": -0.8}, "I 5p": {"electrons_per_atom": 5.2, "centre_eV": -1.72, "lower_mark_eV": -2.9, "upper_mark_eV": -0.7}}, "shares_within_0.3_eV_of_the_valence_band_top_percent": {"I 5p": 98, "Pa 5f": 2}, "shares_within_0.3_eV_of_the_conduction_band_bottom_percent": {"Pa 5f": 93, "I 5p": 6, "the rest": 1}, "shares_of_the_highest_filled_state_percent": {"I 5p": 100}, "shares_of_the_lowest_empty_state_percent": {"Pa 5f": 100}}, "ground_state": {"method": "r²SCAN+rVV10", "program": "our DFT code", "energy_above_hull_meV_per_atom": 0, "magnetic_order": "none"}, "notes_on_the_results": {"notes": ["Part of Pa 6d lies far down, among the s bands, which pull its lower mark down to −12.0 eV, and can pull its centre too, which comes out at −3.64 eV, so neither is given as a value.", "The highest energy at which Cs 5p holds most of the states is −7.96 eV, and the next band begins 4.30 eV above that.", "The remaining notes are on the crystal's structure and ground state.", "The crystal's relaxation began in space group C2/m with 8 atoms in the primitive cell, and ended within 0.03 Å of the higher symmetry of space group R-3m."]}, "run_times": {"this_property": ["Our DFT code, r²SCAN+rVV10 single point with density of states (8 atoms, 4×4×4 k-mesh, 8×8×8 k-mesh for the density of states): 48 s on 16 vCPUs (Intel Xeon)."]}}